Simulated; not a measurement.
{"formula": "K2TlUSe4", "space_group": "P2/m", "property": "band gap", "method": {"name": "HSE06, without phonons or spin–orbit coupling", "program": "dft", "known_error": "We have no test on such magnets, and in our tests on four magnetic dioxides of actinides HSE06 missed the measured gap by 0.3 eV on average."}, "notes": ["Whether the gap is direct is judged in the zone of the magnetic cell, which is twice as large as the crystal's primitive cell and folds its bands.", "Spin–orbit coupling, which is left out, may narrow this gap.", "In our tests on 202 insulators with thallium, it took 0.15 eV off the gap in the median, and up to 1.0.", "HSE06 with spin–orbit coupling isn't set up here for magnets.", "The remaining notes are on the crystal's structure and ground state.", "A partly filled 5f shell has several states in r²SCAN, and a calculation can end in one that is up to 0.1 eV per atom above the lowest, with another gap and another ranking of the magnetic orders.", "The ground state's moments on uranium are the spins alone, without the orbital moments that spin–orbit coupling brings. The real moments on uranium, and their order, may be quite different, or they may vanish.", "r²SCAN puts the filled 5f levels of uranium too high and the empty ones too low, so the real gap may be much wider than r²SCAN's.", "The ground state's two gaps alone don't show whether spin–orbit coupling has inverted the bands.", "r²SCAN+rVV10 can choose the wrong magnetic order, or give one to a crystal that really has none."], "structure": {"cell": {"a": 7.714, "b": 4.293, "c": 7.878, "beta": 108.11}, "sites": [["K", "1a", 0, 0, 0], ["K", "1f", 0, 0.5, 0.5], ["Tl", "1e", 0.5, 0.5, 0], ["U", "1g", 0.5, 0, 0.5], ["Se", "2m", 0.2914, 0, 0.715], ["Se", "2n", 0.2952, 0.5, 0.2927]], "relaxed_in": "r²SCAN+rVV10", "starting_structure": "a calculated one from the Alexandria database"}, "values": {"band_gap_eV": 1.21, "gap_type": "indirect", "least_direct_gap_eV": 1.27, "band_gap_with_spin_orbit_eV": null}, "ground_state": {"method": "r²SCAN+rVV10", "program": "dft", "energy_above_hull_meV_per_atom": 30, "band_gap_eV": 0.51, "band_gap_with_spin_orbit_eV": 0.31, "magnetic_order": "antiferromagnetic"}, "run_times": {"this_property": ["HSE06 single point with band energies (16 atoms, 24 k-points, bands at 5 k-points, spin-polarised): 18 min on 16 vCPUs (Intel Xeon).", "PBEsol+U single point, 2 runs (16 atoms, 6 k-points, spin-polarised): 36 to 76 s each on 4 vCPUs (Intel Xeon).", "PBEsol+U search for the lowest filling of the orbitals (16 atoms, 6 k-points, spin-polarised, light settings): 7.0 min on 4 vCPUs (Intel Xeon).", "HSE06 single point with band energies, with its SCF unconverged, 2 runs (16 atoms, 24 k-points, bands at 5 k-points, spin-polarised): 3.2 to 8.5 min each on 32 vCPUs (Intel Xeon).", "Together these used 12 vCPU-hours."]}}